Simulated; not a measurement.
{"formula": "NaNbCl6", "space_group": "P2_1/c", "property": "effective masses", "method": {"name": "r²SCAN+rVV10 without spin–orbit coupling or phonons, as the bare bands' conductivity masses, averaged over each edge's carriers at 300 K", "program": "The DFT code and BoltzTraP2 26.3.1"}, "notes": ["The layers lie in the ab plane.", "A carrier's mass is the harmonic mean over directions.", "The distance to the next band is the least at one k-point, among the states within 0.1 eV of the edge.", "A density-of-states mass gives the effective density of states at 300 K, and can lie under the conductivity mass where a band isn't parabolic.", "Coordinates of k are in the reciprocal axes of the conventional cell.", "The remaining notes are on the crystal's structure and ground state.", "The gap of a halide in r²SCAN+rVV10 is typically 25 to 35% too narrow, by our tests."], "caution": "Some of these results are doubtful; see the notes after them.", "values": {"electron_mass_mₑ": 7.9, "electron_masses_by_direction_mₑ": {"at 4° from a": 4.9, "along b": 7.6, "at 4° from the normal to the ab plane": 23}, "electron_mass_within_layers_mₑ": 6.0, "electron_density_of_states_mass_mₑ": 8.9, "effective_density_of_conduction_states_at_300_K_per_cm3": 6.7e+20, "conduction_bottom_at": "zone-boundary point k = (0.5, 0, 0)", "distance_to_the_next_conduction_band_eV": 0.0, "hole_mass_mₑ": 5.1, "hole_masses_by_direction_mₑ": {"along b": 3.5, "at 13° from the normal to the ab plane": 4.2, "at 13° from a": 13}, "hole_mass_within_layers_mₑ": 5.5, "hole_density_of_states_mass_mₑ": 4.5, "effective_density_of_valence_states_at_300_K_per_cm3": 2.4e+20, "valence_top_at": "Γ", "distance_to_the_next_valence_band_eV": 0.0}, "structure": {"cell": {"a": 6.308, "b": 6.79, "c": 18.73, "beta": 91.15}, "sites": [["Na", "4e", 0.2033, 0.1878, 0.2527], ["Nb", "4e", 0.2592, 0.7145, 0.6129], ["Cl", "4e", 0.0506, 0.0345, 0.8461], ["Cl", "4e", 0.0816, 0.0097, 0.654], ["Cl", "4e", 0.1056, 0.7472, 0.0028], ["Cl", "4e", 0.3835, 0.6826, 0.7391], ["Cl", "4e", 0.4146, 0.0852, 0.0889], ["Cl", "4e", 0.4409, 0.1052, 0.4107]], "relaxed_in": "r²SCAN+rVV10", "starting_structure": "a measured one from the Crystallography Open Database"}, "ground_state": {"method": "r²SCAN+rVV10", "program": "dft", "energy_above_hull_meV_per_atom": 0, "magnetic_order": "none"}, "notes_on_the_results": {"notes": ["The conduction band comes within 0.02 eV of its bottom at Γ too."], "on_the_method": {"known_error": "We have no test on bands as narrow as its electrons' and holes', whose masses depend strongly on the functional, and whose real carriers often hop as small polarons."}}, "run_times": {"this_property": ["r²SCAN+rVV10 single point with band energies, 5 runs (32 atoms, 12 k-points): from 14 s (bands at 26 k-points) to 76 s (bands at 320 k-points) on 16 vCPUs (AMD EPYC), summing to 4.0 min.", "BoltzTraP2, band interpolation and Boltzmann transport (32 atoms, 30 bands, 213 irreducible k-points): 9 s on 4 vCPUs (AMD EPYC).", "Together these used 64 vCPU-minutes."]}}